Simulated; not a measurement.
{"title": "the first reaction of F₂ near the Si–Si dimer bond of (*Si)₂(*SiH)SiH, on Si(100)-(2×1), with one H on each dimer atom (strained by -2%)", "sort": "an etchant's first reaction at a bond", "process": "chemical etching, by neutral molecules or atoms in a vacuum, with no ions, light or solvent", "equation": "the surface + F₂(g) → F (on a further Si50 and a further Si53) + F (on its neighbour Si52), with the surface's Si50–Si53 parted", "notation": "A star marks an atom that is bound to the rest of the solid, a dot a dangling bond, and (g) one molecule or atom in the gas.", "surface": "Si(100)-(2×1), with one H on each dimer atom. The slab was compressed by 2% along both directions of its plane, and its held atoms kept their heights.", "molecules": ["F₂, fluorine"], "method": {"slab": "The slab was cut from the bulk crystal, with 7 atomic layers and an H-capped back. The lowest 2 layers and their H are held. For this record DFT relaxed all but the 32 held atoms of the slab's 80 (Si₅₆H₂₄), in a periodic cell of 10.65 by 10.65 Å at 90° (1.14 nm²) that is 25 Å high. The cell's sides and the held atoms' places were set beforehand, with our DFT code, another plane-wave PAW code.", "dft": "Plane-wave PAW DFT in VASP 6.6.1, with a cutoff of 500 eV, a 2×2 mesh of k-points shifted from Γ by 0.5 and 0.5 of a step, Gaussian smearing of 0.01 eV and a dipole correction. Each gas is one molecule in a box, at the same cutoff. The PAW datasets are VASP's F_GW_new, H_GW and Si, whose projectors are applied in real space on slabs. Structures were converged on r²SCAN+rVV10's own forces, to 0.03 eV/Å unless a doubt says otherwise, by our optimiser, in which a learned potential only chooses the next point. Each energy is then a single point from a fresh start, with its total moment held at a whole number. Where a closed shell on a slab had orbitals that polarise easily, or a narrow gap, a start with opposed moments was tried too, and a triplet if that won, if the gap was narrow or, in r²SCAN+rVV10, if one atom had filled and empty levels close together. A molecule with a small gap was tried at other total moments. Other methods began from r²SCAN+rVV10's moments, and on a slab kept an open shell's total. The lowest state is given, and that search can miss a lower one. The values in HSE06-D3(BJ), rev-vdW-DF2 and RPBE are such single points on r²SCAN+rVV10's structures, and not those methods' own minima or saddles. RPBE has no dispersion term, so can put a state that dispersion binds, as it does a large adsorbed molecule, far too high. Short launches in RPBE start each run, seed its spins, and print the charges of r²SCAN+rVV10's orbitals, which they then hold still. Their energies and forces, of which VASP can warn, aren't used. HSE06's exact exchange is on VASP's coarser grid (PRECFOCK = Fast), which by an estimate puts about 1% of such cases off by 0.02 to 0.05 eV, or over 10% of a small value.", "search": "Paths were searched with the potential PET-MAD (PET-MAD-S 1.6, learned from r²SCAN without spin), with D3(BJ) added. From 3 choices of reacting atoms it relaxed 80 poses with the bonds half made, tried to climb from 16 of them to saddles, and drove the bonds from 10 other starts, and found 10 paths, repeats included. The choices were of these sorts: end on; side on. One of the lowest paths was then tried in DFT. A lower path, or another reaction altogether, may exist. Any barrier between the gas and the path's start wasn't searched for in DFT. Beside those counts, a second search from 40 new starts, with another learned potential, offered DFT no further path. Paths that begin after some other reaction were refused.", "zero_point_terms": "They are harmonic, from the vibrations of 10 atoms at and around the reacting bonds, with all the others held. DFT's are from central differences of 0.03 Å, which soften the turning of an X–H, so that a free H₂'s or HF's reads up to about 200i cm⁻¹. "}, "known_errors": ["Where 17 saddles from the same search were set against experiments, mostly for small molecules on silicon and metals, r²SCAN+rVV10's energy from the gas was off by 0.38 eV on average (70% of their mean size), and too low in 16. Against seven measured activation energies of eliminations from silanes, halodisilanes and germanes in the gas, r²SCAN+rVV10 with zero-point terms was off by 0.18 eV on average (8%), and missed our mark on the changes between like reactions (0.28 eV off, or about 100% of their mean size). On those molecules ωB97M-V (7%) and CCSD(T) (5%) met our marks. The highest step of one atom's removal didn't predict the measured activation energies of eight whole etches of Si and SiO₂, and missed our mark. Three of those, all by halogens or their atoms, had a stage for which no path to a stable product was found, and the other five were off by 0.8 eV on average (about 80%). These checks, and any counts of repeated searches, are from calculations in our DFT code, another code. The quickest 26 of 28 steps that were searched afresh in both codes had the same sort of outcome, though in one a search found only a part of the path. Their r²SCAN+rVV10 barriers and other energies differed by a mean 0.018 eV (under 2%), and by at most 0.05 eV but for two reaction energies (0.13 and 0.28 eV), whose searches probably found different products. The other 2 weren't compared.", "In a random 44 steps with a whole barrier, a harder search from another seed moved that by a mean 0.04 eV (3%), and lowered no highest saddle by over 0.05 eV, but in two it found only a barrier 0.3 or 0.5 eV (5 or 48%) higher. Of eight with a partial or stray path, it lowered one by 1.05 eV (75% of those barriers' mean). Of 11 with no barrier, it gave a saddle in one. ", "Energies are electronic ones, extrapolated to no smearing, with no zero-point, thermal or entropy terms and no spin–orbit coupling. They hold for this slab and coverage, and the slab's size wasn't varied for this case.", "Only this bond was searched, so the etchant may react more easily at another. "], "doubts": ["This is the flat monohydride, whereas a wafer that was last cleaned in HF is rougher and richer in H.", "Some of these results are doubtful; see the notes after them."], "reacting_bonds": {"mechanism_searched": "A search for the cleavage of just this bond found no path from the whole etchant and surface. So this one asked only for one F–F bond's parting beside it, and the equation tells what followed. A further try then did find a path for that cleavage, which has a record of its own.", "how_the_search_began": "side on", "bonds_to_break": ["F81–F82"], "pairs_that_the_search_drew_together": ["Si49–F81", "Si52–F82"], "bonds_free_to_break_or_stay": ["Si49–Si52"]}, "outcome": "No barrier was found along this path. DFT followed it downhill to the reacted state. It starts 0.24 eV below the reactants apart, with the gas's nearest atom 2.7 Å from one of the surface's.", "values": [{"quantity": "barrier from the path's start to its end", "definition": "No saddle was found, in r²SCAN+rVV10. The other methods didn't test that.", "eV": {"r²SCAN+rVV10": 0.0}}, {"quantity": "reaction energy", "definition": "The energy of the path's end less that of the reactants apart. It's negative where the step releases energy. The product is the minimum in which this path ends, and may not be the lowest.", "eV": {"r²SCAN+rVV10": -5.92, "HSE06-D3(BJ)": -5.65, "rev-vdW-DF2": -5.7, "RPBE": -5.02}, "agreement": "The slab's 3 methods with dispersion agree on the sign, and span 0.27 eV, or 5% of r²SCAN+rVV10's value. RPBE, without dispersion, has the same sign as r²SCAN+rVV10.", "zero_point_term_to_add_eV": {"r²SCAN+rVV10": 0.05}}], "states": {"about": "All of these are r²SCAN+rVV10's, unless a key names another method. An atom's number is its place in the cell, and a bonded neighbour is any atom within about 1.3 times the sum of the covalent radii, which at a saddle can be a mere contact. Energies count from the surface before the step, with any arriving gas far away. Stiff vibrations are the harmonic ones above 1300 cm⁻¹, of the atoms around the reacting bonds alone. A slab's gap and edges are those of the whole thin slab at its k-points, surface states and underside included, so they aren't the material's own. Those points omit Γ, so they can overstate even the slab's gap, and serve only to compare states. Where a molecule has no bound empty level, its LUMO is a state of its box. The dipole is the whole cell's, and is positive where its positive end is on top. Bader's charges are left out where their basins were doubtful, and on a slab with covalent bonds between like atoms, where their signs can mislead. Hirshfeld's are on another scale, and are usually several times smaller. ", "in_order": [{"state": "the surface before the step", "is": "a minimum", "lengths_Å": {"Si49–Si52": 2.4}, "stiff_vibrations_per_cm": [2156, 2163], "bonded_neighbours_Å": {"Si49": "H73 1.49, Si48 2.33, Si41 2.33, Si52 2.40", "Si52": "H76 1.49, Si44 2.33, Si43 2.33, Si49 2.40"}, "hirshfeld_charges_e": {"Si49": 0.07, "Si52": 0.07}, "gap_eV": {"r²SCAN+rVV10": 1.65, "HSE06-D3(BJ)": 2.11}, "band_edges_from_the_vacuum_eV": {"r²SCAN+rVV10": {"highest_filled": -5.05, "lowest_empty": -3.39}, "HSE06-D3(BJ)": {"highest_filled": -5.29, "lowest_empty": -3.18}}, "dipole_e_Å": 0.04}, {"state": "the arriving gas", "is": "a molecule of F₂", "lengths_Å": {"F81–F82": 1.4}, "bonded_neighbours_Å": {"F81": "F82 1.40", "F82": "F81 1.40"}, "hirshfeld_charges_e": {"F81": 0.0, "F82": 0.0}, "homo_lumo_gap_eV": {"r²SCAN+rVV10": 4.66, "HSE06-D3(BJ)": 7.13}}, {"state": "the path's start", "is": "no minimum, but the point from which DFT's free relaxation began, as the potential's search placed it", "energy_eV": -0.24, "lengths_Å": {"F81–F82": 1.65, "Si49–F81": 3.48, "Si52–F82": 3.58, "Si49–Si52": 2.4}}, {"state": "the path's end", "is": "a minimum", "energy_eV": -5.92, "lengths_Å": {"F81–F82": 2.66, "Si49–F81": 4.2, "Si52–F82": 1.71, "Si49–Si52": 2.41}, "stiff_vibrations_per_cm": [2133, 2154], "bonded_neighbours_Å": {"Si49": "H73 1.49, Si48 2.32, Si41 2.35, Si52 2.41", "Si52": "H76 1.49, F82 1.71, Si44 2.36, Si49 2.41, Si43 2.56", "F81": "Si50 1.79, Si53 1.81", "F82": "Si52 1.71"}, "hirshfeld_charges_e": {"Si49": 0.07, "Si52": 0.14, "F81": -0.06, "F82": -0.23}, "gap_eV": {"r²SCAN+rVV10": 1.1, "HSE06-D3(BJ)": 1.56}, "dipole_e_Å": -0.1, "other_bonds_since_the_reactants": "Si50–F81 and Si53–F81 formed, and Si50–Si53 parted"}]}, "structures": {"about": "Positions in Å of the reacting groups and the atoms that hold them, with the vacuum along +z. The minima and saddles are r²SCAN+rVV10's. The slab is periodic in its plane, so two bonded atoms may be printed a cell apart.", "the path's start": "Si41 4.06 6.57 13.83; Si43 3.93 1.42 13.82; Si44 6.57 4.05 13.83; Si48 1.42 3.93 13.82; Si49 3.15 4.84 15.14; Si50 5.81 7.50 15.09; Si52 4.84 3.14 15.14; Si53 7.50 5.80 15.08; H73 2.70 5.27 16.48; H76 5.27 2.70 16.48; F81 4.72 4.71 18.24; F82 3.57 3.55 18.45", "the path's end": "Si41 3.99 6.54 13.80; Si43 4.03 1.58 13.89; Si44 6.57 3.96 13.84; Si48 1.39 3.92 13.78; Si49 3.06 4.83 15.11; Si50 5.48 7.84 15.01; Si52 4.96 3.38 15.47; Si53 7.89 5.48 15.00; H73 2.56 5.39 16.40; H76 5.08 2.28 16.47; F81 6.76 6.75 15.63; F82 5.56 4.56 16.54"}, "notes_on_the_results": {"doubts": ["By the path's end, Si50–Si53 parted too. The search didn't ask for that, and the energies include it."]}, "run_times": ["search for the step's paths with the learned potential PET-MAD and D3(BJ), 2 runs (82 atoms): 430 to 1,870 s each on 16 vCPUs (AMD EPYC).", "starts for a second search with the learned potential PET-MAD and D3(BJ), 2 runs (82 atoms): 187 to 245 s each on 8 vCPUs (AMD EPYC).", "searches for saddles and their ends with a learned potential, and not DFT, 2 runs (82 atoms): 110 to 175 s each on one shared H100.", "search for the lowest product with the learned potential PET-MAD and D3(BJ) (82 atoms): 262 s on 16 vCPUs (AMD EPYC).", "search for open lines to the bond with the learned potential PET-MAD and D3(BJ) (82 atoms): 491 s on 16 vCPUs (AMD EPYC).", "first guesses at the step's saddles with the learned potential PET-MAD and D3(BJ) (82 atoms): 303 s on 16 vCPUs (AMD EPYC).", "relaxations with a learned potential, and not DFT (82 atoms): 9 s on one shared H100.", "checks of the proposed structures with the learned potential PET-MAD and D3(BJ) (82 atoms): 20 s on 8 vCPUs (AMD EPYC).", "search for an intact product with the learned potential PET-MAD and D3(BJ) (82 atoms): 310 s on 16 vCPUs (AMD EPYC).", "single points of a molecule or a capped cluster in HSE06-D3(BJ), ωB97M-V, r²SCAN+rVV10, in a triple-zeta basis, in PySCF, 2 runs (2 to 23 atoms): 13 to 257 s each on 8 vCPUs (AMD EPYC, Intel Xeon).", "single points of a molecule or a capped cluster in HSE06-D3(BJ), ωB97M-V, r²SCAN+rVV10, in a triple-zeta basis, in PySCF (25 atoms): 187 s on 16 vCPUs (Intel Xeon)."]}